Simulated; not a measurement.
{"formula": "ZnMnO2", "space_group": "Pna2_1", "property": "refractive index and optical absorption", "method": {"name": "r²SCAN+U by independent particles, moved to HSE06's gap, without excitons, local fields, phonons or spin–orbit coupling", "program": "dft", "known_error": "We have no test on magnets, and in our tests on 54 other crystals with direct gaps over 1.2 eV, it missed the refractive index measured below the gap by 3% on average."}, "notes": ["In a magnet one shift for all transitions is crude, and those within an ion's own shell, which colour many such crystals, are missing.", "The onsets share the error of HSE06's gap. In our tests on eight chalcogenides of divalent manganese, HSE06 missed the measured gap by 0.3 eV on average, and was about 1 eV too narrow in the one oxide.", "The remaining notes are on the crystal's structure and ground state.", "In our tests on oxides of divalent Mn or Ni, the gap in r²SCAN with a U was mostly too narrow, by up to 1.8 eV.", "r²SCAN+U can choose the wrong magnetic order, or give one to a crystal that really has none."], "values": {"refractive_index_at_long_wavelengths": 1.97, "electronic_permittivity": 3.87, "refractive_index_at_589_nm": 2.09, "refractive_index_at_589_nm_by_polarisation": {"along a": 2.08, "along b": 2.11, "along c": 2.09}, "birefringence_at_long_wavelengths": 0.008, "birefringence_at_589_nm": 0.032, "abbe_number": null, "onset_of_direct_absorption_at_1_per_μm_eV": 2.29, "onset_above_band_gap_eV": 0.08, "onset_of_direct_absorption_at_10_per_μm_eV": 4.6, "direct_absorption_at_589_nm_per_μm": 0, "efficiency_of_an_ideal_solar_cell_0.5_μm_thick_by_direct_absorption_percent": 16.1}, "structure": {"cell": {"a": 5.697, "b": 6.635, "c": 5.319}, "sites": [["Zn", "4a", 0.0792, 0.1253, 0], ["Mn", "4a", 0.0839, 0.6244, 0.0004], ["O", "4a", 0.0765, 0.1184, 0.6285], ["O", "4a", 0.0907, 0.6318, 0.613]], "relaxed_in": "r²SCAN+U (U = 1.7 eV on Mn)", "starting_structure": "a calculated one from the Alexandria database"}, "ground_state": {"method": "r²SCAN+U", "program": "dft", "energy_above_hull_meV_per_atom": 9, "magnetic_order": "antiferromagnetic"}, "notes_on_the_results": {"notes": ["Every transition is moved up by 1.00 eV, which makes the least direct gap 2.22 eV, as in HSE06. That is also its band gap, to within 0.02 eV.", "The transition across r²SCAN+U's least direct gap, at Γ, is weak: its Kane energy 2|p|²/m is 0.72 eV, as a mean over polarisations (0.00 along a, 2.2 along b and 0.00 along c). The first transition at that point whose mean Kane energy is 1 eV or more lies 0.19 eV higher.", "Some polarisation reaches 1 per μm at 2.23 eV, and at 2.42 eV all of them do, a spread of 0.19 eV. By axis, it is first reached at 2.36 eV along a, 2.23 eV along b and 2.42 eV along c.", "Up to 9 eV, the mean ε₂, smoothed by 0.1 eV, has a peak of 3.6 at 6.6 eV.", "The mean index rises by 0.1179 from 656 to 486 nm, for an Abbe number of 9.3, which doesn't count, since the crystal absorbs at or near those wavelengths.", "Sunlight (AM1.5G) offers 10.5 mA/cm² above the band gap of 2.21 eV, of which a film 500 nm thick on a mirror, with no reflection at its front, absorbs 9.2. With only the radiative loss of a perfect absorber with that gap, a film's efficiency would be 16.1%."]}, "run_times": {"this_property": ["HSE06 single point with band energies (16 atoms, 36 k-points, bands at 7 k-points, spin-polarised): 83 s on 16 vCPUs (AMD EPYC).", "r²SCAN+U single point with independent-particle optics, 2 runs (16 atoms, 200 k-points, spin-polarised): 67 s (1 k-point for the optics, 41 empty bands) and 16 min (66 empty bands, k·p interpolation between the k-points) on 16 vCPUs (AMD EPYC).", "Together these used 5.0 vCPU-hours."]}}